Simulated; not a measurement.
{"formula": "YBiO3", "space_group": "R3c", "property": "quasiparticle band gap", "method": {"name": "G₀W₀ from r²SCAN, without phonons or spin–orbit coupling, but for the values that name the coupling", "program": "dft", "known_error": "In our tests on nine simple compounds of Tl, Pb or Bi, G₀W₀ from r²SCAN was 0.3 eV too wide on average with spin–orbit coupling."}, "notes": ["For the gap with spin–orbit coupling, each band edge is moved as the coupling moves it in r²SCAN.", "Excitons absorb light below this gap: by some tens of meV in a covalent semiconductor, by up to several tenths of an eV in an oxide, and by 1 to 4 eV where molecular ions or separate groups, such as NO₂⁻ or VO₄³⁻, hold them.", "The DFT code gives the quasiparticle levels, and our own scripts extrapolate them in plane waves and k-points and interpolate them onto a denser mesh of k-points.", "Coordinates of k are in the reciprocal axes of the conventional cell."], "caution": "Some of these results are doubtful; see the notes after them.", "structure": {"cell": {"a": 6.055, "c": 15.025}, "sites": [["Y", "6a", 0, 0, 0], ["Bi", "6a", 0, 0, 0.2119], ["O", "18b", 0.0464, 0.2907, 0.1118]], "relaxed_in": "r²SCAN", "starting_structure": "a calculated one from the Materials Project"}, "values": {"band_gap_eV": 4.66, "gap_type": "indirect", "valence_top_at": "zone-boundary point k = (0, 0, 1.5)", "conduction_bottom_at": "zone-boundary point k = (0, 0.5, 1)", "least_direct_gap_eV": 4.93, "least_direct_gap_at": "zone-boundary point k = (0, 0.5, 1)", "numerical_error_eV": 0.09, "quasiparticle_weight_at_valence_top": 0.76, "quasiparticle_weight_at_conduction_bottom": 0.82, "gap_between_the_same_states_in_r²SCAN_eV": 3.58, "gap_between_the_same_states_with_bare_exchange_eV": 11.0, "band_gap_with_spin_orbit_eV": 4.21, "conduction_bottom_with_spin_orbit_at": "near k = (0.12, 0.44, 1)", "least_direct_gap_with_spin_orbit_eV": 4.4}, "measured": ["Measured on YBiO3 (defective fluorite-type cubic, Fm-3m): smallest direct gap 3.6 eV (film, spectroscopic ellipsometry and optical transmission)."], "ground_state": {"method": "r²SCAN", "program": "dft", "energy_above_hull_meV_per_atom": 65, "band_gap_eV": 3.59, "band_gap_with_spin_orbit_eV": 3.13, "magnetic_order": "none"}, "notes_on_the_results": {"notes": ["Those differ slightly, which adds to the error of any difference between the runs, and can by itself fail a check.", "On 50 k-points, with the screening and the empty bands cut off at 100 eV, G₀W₀'s gap is an unconverged 4.26 eV. Extrapolating the mesh, from 16 and 50 points, changes that by −0.01 eV. Extrapolating the basis, by runs with harder PAW files and cutoffs of up to 260 eV on a coarser mesh, and by a remainder that is fitted to higher cutoffs in small cells, changes it by +0.41 eV. The numerical error is about ±0.09 eV, mostly from the basis.", "The remaining notes are on the crystal's structure and ground state.", "Another structure of this formula, one built by analogy in space group C2/c, lies 14 meV per atom below the crystal."]}, "run_times": {"this_property": ["G₀W₀@r²SCAN quasiparticle energies with their ground state, 3 runs (10 atoms, 405 bands, 100 eV screening cutoff): from 6 s (4 k-points) to 43 s (50 k-points) on 4 vCPUs (AMD EPYC), summing to 61 s.", "G₀W₀@r²SCAN quasiparticle energies with their ground state, 3 runs (10 atoms, 4 k-points): from 33 s (440 bands, 105 eV screening cutoff) to 3.9 min (1,566 bands, 260 eV screening cutoff) on 4 vCPUs (AMD EPYC), summing to 5.5 min.", "r²SCAN single point with band energies, 2 runs (10 atoms, 4×4×4 k-mesh): 9 s (bands at 10 k-points) and 9 s (bands at 2 k-points) on 4 vCPUs (Intel Xeon).", "r²SCAN+SOC single point with band energies (10 atoms, 4×4×4 k-mesh, with a search for the band edges over many further k-points): 6 s on 16 vCPUs (AMD EPYC).", "Together these used 29 vCPU-minutes."]}}